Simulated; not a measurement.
{"formula": "RbCaPO4", "space_group": "P2_1/m", "property": "spin–orbit splittings at the band edges", "method": {"name": "r²SCAN with spin–orbit coupling", "program": "dft", "known_error": "In our tests on 11 semiconductors with no atom heavier than tellurium, r²SCAN's split-off energies were typically 5% under the measured ones (in Carrier and Wei, arXiv:cond-mat/0403409), while its gaps are usually too narrow, and its spin splittings have had only one test against measurement (Sakano et al., arXiv:1205.3005)."}, "notes": ["The bands, and so the gap, were made self-consistent with spin–orbit coupling, with no atom moved.", "The crystal has an inversion, which with time reversal keeps every level twofold, so no band's spins are split.", "The remaining notes are on the crystal's structure and ground state.", "The gap in r²SCAN is typically 20 to 30% too narrow, by our tests."], "structure": {"cell": {"a": 5.566, "b": 5.644, "c": 7.438, "beta": 107.2}, "sites": [["Rb", "2e", 0.1965, 0.25, 0.4316], ["Ca", "2e", 0.278, 0.25, 0.9596], ["P", "2e", 0.7292, 0.25, 0.835], ["O", "2e", 0.897, 0.25, 0.7037], ["O", "2e", 0.9001, 0.25, 0.041], ["O", "4f", 0.4473, 0.5315, 0.1955]], "relaxed_in": "r²SCAN", "starting_structure": "a calculated one from the Alexandria database"}, "values": {"r²SCAN_gap_without_the_coupling_eV": 5.76, "r²SCAN_gap_with_the_coupling_eV": 5.76, "valence_top_at": "Γ", "conduction_bottom_at": "Γ", "valence_spin_splitting_meV": 0, "valence_spin_splitting_coefficient_α_eV_Å": 0, "conduction_spin_splitting_meV": 0, "conduction_spin_splitting_coefficient_α_eV_Å": 0}, "ground_state": {"method": "r²SCAN", "program": "dft", "energy_above_hull_meV_per_atom": 0, "magnetic_order": "none"}, "notes_on_the_results": {"notes": ["Without the coupling, neither edge is a threefold level that lies clear of the other bands, so no split-off energy is given."]}, "run_times": {"this_property": ["r²SCAN+SOC single point with band energies (14 atoms, 48 k-points, with a search for the band edges over many further k-points): 12 s on 16 vCPUs (AMD EPYC)."]}}